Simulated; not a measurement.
{"formula": "SrLaCu4", "space_group": "Pmmm", "property": "orbital make-up of the electronic states", "method": {"name": "r²SCAN, with Löwdin's projections of the states", "program": "our DFT code", "known_error": "In our tests on 61 crystals, our DFT code and VASP agreed within 0.05 eV on a centre and 1 point on a share nine times in ten, but another choice of orbitals often changes a share by 10 to 60% of itself, and typically moves a centre by 0.1 eV, or by 0.3 for an early metal's d and 0.7 for a metal's p."}, "notes": ["Our DFT code projects the states on free atoms' orbitals, made orthogonal by Löwdin's method, and our own script averages over energy, so counts and shares are approximate.", "A shell's centre is the mean energy of the middle 80% of its filled states, over all its element's atoms, and its marks are the means around their 10% and 90% points. Its count includes its share of the bonds, so a formally empty shell has one too.", "Energies are from the Fermi level, and states are counted down to −12 eV, or −17 for La 5d. A shell may have gaps between its marks, so its centre is a mean and needn't be a level. Weight in a distant band can pull a mark far out, and the centre too.", "Densities of states are of both spins, and are converged to about 5%, except beside narrow peaks and in dips. Those at the Fermi level are averaged over about 0.1 eV, so beside a steep edge they take in its tail.", "The rest of the states lies in shells that aren't named, such as most elements' outer s, or in no orbital, as between the atoms. Most metals' empty p shells aren't projected on, so their neighbours' counts and shares take in part of that weight.", "The empty d shell of Sr is projected on for the shares, and not for the counts.", "The d shells of Sr and La are wide enough to take in part of the neighbours' states, so their weight in the filled states and at the Fermi level can be too high.", "The f shell of La is empty in the free atom, so its count is mixed in from other states, and its weight in the filled states and at the Fermi level depends much on the projection."], "values": {"filled_shells": {"La 5d": {"electrons_per_atom": 2.4, "centre_eV": -2.31, "lower_mark_eV": -4.6, "upper_mark_eV": -0.2}, "La 4f": {"electrons_per_atom": 0.2, "centre_eV": -1.94, "lower_mark_eV": -3.8, "upper_mark_eV": -0.1}, "Cu 3d": {"electrons_per_atom": 9.8, "centre_eV": -3.1, "lower_mark_eV": -3.8, "upper_mark_eV": -2.3}}, "states_at_the_fermi_level_per_eV_per_atom": 0.65, "mean_states_per_eV_per_atom_in_ranges_from_the_fermi_level": {"−1.5 to 0 eV": 0.39, "−0.3 to 0 eV": 0.57, "0 to 0.3 eV": 0.63, "0 to 1.5 eV": 0.87}, "shares_at_the_fermi_level_percent": {"La 5d": 36, "Sr 4d": 17, "Cu 3d": 8, "La 4f": 3, "the rest": 36}, "states_at_the_fermi_level_per_eV_per_atom_of_its_element": {"Sr 4d": 0.66, "La 5d": 1.39, "La 4f": 0.13, "Cu 3d": 0.079}}, "structure": {"cell": {"a": 4.047, "b": 4.28, "c": 7.378}, "sites": [["Sr", "1a", 0, 0, 0], ["La", "1g", 0, 0.5, 0.5], ["Cu", "2s", 0.5, 0, 0.3352], ["Cu", "2t", 0.5, 0.5, 0.17]], "relaxed_in": "r²SCAN", "starting_structure": "a calculated one from the Alexandria database"}, "ground_state": {"method": "r²SCAN", "program": "our DFT code", "energy_above_hull_meV_per_atom": 39, "magnetic_order": "none"}, "notes_on_the_results": {"notes": ["Within 1.5 eV of the Fermi level the density of states, per eV and atom and averaged over about 0.1 eV, is highest (1.15) at +1.30 eV. Within 1.5 eV of the Fermi level it is lowest (0.23) at −0.60 eV."]}, "run_times": {"this_property": ["Our DFT code, r²SCAN single point with density of states, 2 runs (6 atoms, 360 k-points, 2,160-point k-mesh for the density of states): 17 to 21 s each on 16 vCPUs (AMD EPYC).", "Of these, the runs added for the analysis of the shells (methods run: r²SCAN) used 5.6 vCPU-minutes.", "Of these, the runs added for the analysis of the Fermi level (methods run: r²SCAN) used 4.5 vCPU-minutes.", "A calculation may also rest on runs that weren't added for it."]}}